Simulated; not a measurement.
{"formula": "BiZnO3", "space_group": "R3", "property": "point defect", "of": {"defect": "Cl on O's site", "site": ["O", "9b", 0.0138, 0.3126, 0.8756]}, "method": {"name": "r²SCAN supercell at one k-point, searched from several starting structures in PBEsol, relaxed in VASP, given its energies by single points in our DFT code, corrected for its size, and set against HSE06's band edges", "program": "VASP 6.6.1 for the supercells' structures, with our DFT code for their energies, our DFT code for the band edges and the permittivity, and pydefect 0.10.1 for the correction", "known_error": "Twenty donors' levels were 0.15 eV from measured ones on average, but the seven deeper than 0.1 eV were 0.4 off and the worst 1.4; formation energies were 0.5 eV off for Schottky and Frenkel pairs, nearly all in halides, and a like calculation of neutral oxygen vacancies was 0.8 eV off. All those tests but the oxygen vacancies' had VASP's energies for the supercells, and not our DFT code's. The cells weren't relaxed again in our DFT code, which would usually change the energies only slightly."}, "notes": ["Charges from +1 to −1 were calculated, in a supercell of 60 atoms whose images lie 9.7 Å apart. There, at one mean-value k-point, away from Γ, VASP relaxed twelve defect structures with PBEsol, and then, with r²SCAN, the best at each charge that the defect held. A relaxation stops, often at its first step in the second functional, once it is predicted to gain under 4 meV more in the first or 8 meV in the second, and that gain is counted. One that runs out of steps may have up to 50 meV left. The size correction (after Kumagai and Oba) uses a static permittivity of 24 to 29 by axis. Of two sites it is on the one that is lowest at a charge of +1, by 0.24 eV in PBEsol. Its other charges were started only there, and on another site its levels may differ.", "Only the nearest neighbours are listed, so longer bonds may be left out.", "The remaining notes are on the crystal's structure and ground state.", "The gap of an oxide of Zn, Cd, In or tetravalent Sn in r²SCAN is often half the real one."], "caution": "Some of these results are doubtful; see the notes after them.", "values": {"host_band_gap_eV": 1.47, "stable_charges": [1, -1], "further_charges_may_be_stable": true, "transition_levels": [{"charges": "+1/-1", "above_valence_band_eV": 0.99, "below_conduction_band_eV": 0.48}], "formation_energy_with_fermi_level_at_valence_band_top_eV": {"+1": 1.48, "-1": 3.45}, "formation_energy_with_fermi_level_in_mid_gap_eV": 2.21, "growth_for_these_energies": {"chemical_potentials_from_elements_at_0_K_eV": {"Cl": -1.2, "O": -0.04}, "in_equilibrium_with": ["the phases into which the crystal would decompose, in its place", "Cl₂ gas at 1000 K and 1 bar", "solid BiO₂ from the Materials Project", "solid Bi₄O₇ from the Materials Project"]}}, "structure": {"cell": {"a": 5.568, "c": 14.167}, "sites": [["Bi", "3a", 0, 0, 0], ["Bi", "3a", 0, 0, 0.2759], ["Zn", "3a", 0, 0, 0.4895], ["Zn", "3a", 0, 0, 0.771], ["O", "9b", 0.0138, 0.3126, 0.8756], ["O", "9b", 0.0292, 0.6181, 0.0458]], "relaxed_in": "r²SCAN", "starting_structure": "a calculated one from the Alexandria database"}, "ground_state": {"method": "r²SCAN", "program": "our DFT code", "energy_above_hull_meV_per_atom": 116, "magnetic_order": "none"}, "notes_on_the_results": {"notes": ["Aligned by the mean electrostatic potential, HSE06's valence-band top lies 0.55 eV below r²SCAN's, and its conduction-band bottom 0.13 eV above r²SCAN's, whose gap is 0.79 eV with the supercell's settings. These values leave out spin–orbit coupling, which hardly changes the ground state's gap. Unless it is said below, a deep level stays put while those edges move, so its depth changes by that edge's shift.", "The formation energies and levels are from single points in our DFT code with r²SCAN, at the same k-point, on the structures that VASP relaxed: the perfect cell's and the defect's at charges of +1, 0 and −1. The elements' energies are our DFT code's too, as the chemical potentials are. The structures, the spins and the orbitals that decide which states count are VASP's. So are r²SCAN's own gap and band edges above.", "The level (+1/−1) is where those two charges cross, but the charge 0 may be stable between them, since not every starting structure settled in the search for a distortion that traps its electron. The charge of −1 may not be stable at all, since the state at a charge of 0 may lie lower.", "At a charge of +1, it has 2 Zn at 2.36 to 2.47 Å, 2 Bi at 2.55 to 2.86 Å and 1 O at 2.70 Å, where O had 2 Bi at 2.11 to 2.45 Å, 2 Zn at 2.13 to 2.26 Å and 1 O at 2.76 Å. At a charge of −1, it has 2 Zn at 2.26 to 2.42 Å, where O had 2 Bi at 2.11 to 2.45 Å and 2 Zn at 2.13 to 2.26 Å (of which 2 Bi are now 2.77 Å away), and lies 0.6 Å off the site.", "By these energies the crystal can't form from O₂ at 1000 K and 1 bar (−1.10 eV for O), so, of the growths that its competing phases allow, the one that needs the least of that gas is taken, whether or not it is the best. These energies put the crystal 116 meV per atom above its competing phases of other formulas, so it is taken as level with them, which narrows the chemical potentials' range or fixes them.", "Not every starting structure settled in the search for a distortion that traps an electron at a charge of +1, so a lower state at a charge of 0 may have been missed.", "These further numbers aren't settled. A state at a charge of 0 isn't counted, since a carrier might trap itself more deeply. If it is counted, then by r²SCAN's own states, at +1, 0 and −1, the metastable (+1/0) lies 0.33 eV below the conduction-band bottom.", "No growth is in equilibrium with so unstable a crystal. Its own atoms' chemical potentials are on average 0.12 eV higher than those that are used, and one element's may be many times that, which would shift the formation energies, but not the levels.", "The remaining notes are on the crystal's structure and ground state.", "Another structure of this formula, one from the Materials Project in space group P2_1/c, lies 21 meV per atom below the crystal."]}, "run_times": {"this_property": ["Our DFT code, r²SCAN single point, 5 runs: from 6 s (10 atoms, 4×4×4 k-mesh) to 42 s (60 atoms, 1 k-point, spin-polarised) on 4 vCPUs (Intel Xeon), summing to 1.9 min.", "Our DFT code, HSE06 single point with band energies (10 atoms, 5×5×5 k-mesh, bands at 2 k-points): 54 s on 16 vCPUs (AMD EPYC).", "Our DFT code, r²SCAN single point with band energies (10 atoms, 196 k-points, bands at 4 k-points): 9 s on 4 vCPUs (AMD EPYC).", "Our DFT code, r²SCAN DFPT Γ-point phonons, permittivity and Born charges with their ground state (10 atoms, 6×6×6 k-mesh, further k-points of its own for the field's response): 31 s on 16 vCPUs (AMD EPYC).", "pydefect, finite-size charge corrections, 11 runs: 2 to 3 s each on 4 vCPUs, summing to 24 s.", "Its runs, timed or not, include those on the perfect crystal, and any on an element, but not those behind its hull of competing phases."]}}